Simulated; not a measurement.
{"material": "amorphous SiO₂/largely crystalline HfO₂ with an oxide layer of 75% Sr and 25% Mo", "family": "dipole layers between amorphous silica and largely crystalline hafnia", "design": {"dopant": "Sr", "codopant": "Mo", "share": 25}, "added_cations_1e14_per_cm2": {"Mo": 1.81, "Sr": 5.44}, "method": "Learned potentials made this structure. NEP89 quenched the two films, and PET-MAD relaxed them, and then, with every mass set to 25 u, melted the middle of the stack at 5000 K, held it at 3200 K for 4.5 ps, cooled it to 1400 K in 9 ps and then to 100 K, and relaxed it. r²SCAN at 500 eV (PAW, Γ point, dipole correction) then relaxed it for up to 12 steps, towards 0.12 eV/Å. Atoms tagged 0 stayed where the potentials put them, and those tagged 2 moved as one body. The undoped stacks' and crystalline oxides' values were calculated beforehand in the DFT code, with the same PAW files. A threshold shift is the vacuum step of a blank, which is the same stack with a layer of HfO₂, less this stack's.", "check_against_measurements": "This method missed its check: for six elements, differences between mean shifts were 0.32 V off, where 0.25 was allowed and predicting no change gives 0.44. That supports a large change's direction, and not its size. The other quantities are unchecked. No measured shift was compared for Mo. Measured with Sr alone, in other stacks: the most negative of five caps of unknown dose (Kirsch et al., Applied Physics Letters, 2008), whose shifts were 0.25 to 0.6 V in size (Sivasubramani et al., VLSI Symposium 2007).", "limits": "There is no silicon channel, gate metal or fixed charge, and the layer was put at the interface by hand. The potentials have no explicit long-range electrostatics. PET-MAD's energies favour large dipoles more than r²SCAN's do, so it probably exaggerates differences between layers. The slab's free faces can set its gap. The melt's height is fixed by an assumed volume for each oxide, which the added thickness mostly repeats.", "note": "This is one small glass. Its step scatters from glass to glass by 0.6 to 1.2 V, depending on the layer, so only the mean of many is a prediction. A state's shares are as the DFT code divides it among the atoms, and another division would give other shares.", "zero_of_the_shifts": "The blank only adds HfO₂ to HfO₂, which should shift nothing, yet its vacuum step lies 0.26 ± 0.05 V from that of the stack with no layer, for an unknown cause. So the zero of these shifts is unsure by about that much, and those from the blank were mostly more negative than the measured ones.", "threshold_shift_of_all_cells_V": {"mean": -0.851, "standard_error": 0.081, "cells": 127, "mean_from_the_stack_with_no_layer": -0.588}, "r2SCAN": {"vacuum_step_hafnia_less_silica_eV": -0.778, "slab_gap_eV": 2.137, "highest_filled_state_shares": {"Si": 0.02, "O": 0.95, "Hf": 0.0, "Mo": 0.0, "Sr": 0.02}, "lowest_empty_state_shares": {"Si": 0.01, "O": 0.38, "Hf": 0.03, "Mo": 0.58, "Sr": 0.01}, "threshold_shift_V": -0.463, "largest_force_left_eV_per_angstrom": 0.078, "dopants": {"Mo": {"effective_coordination_number": 4.09, "oxygen_bond_angstrom": 1.811, "share_of_its_oxygens_on_Si": 0.22, "share_of_its_oxygens_on_Hf": 0.44}, "Sr": {"effective_coordination_number": 5.01, "oxygen_bond_angstrom": 2.538, "share_of_its_oxygens_on_Si": 0.81, "share_of_its_oxygens_on_Hf": 0.3}}, "Si_O_Si_bridges": 37, "oxygens_on_one_Si": 22, "O_O_bonds": 0}, "structure_from_the_learned_potentials": {"cell_angstrom": [10.5, 10.5, 30.0], "elements": "Si Si O O O O Si Si O Si Si Si O O Si O O O O O Si Si Si O Si Si O O Si Si O Si O O O O O Si Si O O O O O O O O O O O Si O Si O O O Si O O O Si O O O O O O O O Si Si O O O O O Hf Hf Hf O O O Hf O O O O O Hf O Hf O Hf O O O O Hf O O Hf O Hf Hf Hf O O Hf Hf O Hf O O O O O Hf O O O O O Hf Hf Hf O Hf O Hf O O O O O O Hf O O O O O Hf O Hf Mo O O Mo Sr O O O O Sr O O Sr O O Sr Sr O Sr O", "tags": "11101110100010000010101010011111000100001110011001001010010111100110010111211111121212222121212112221222111211222212111221212112221111222222112111111111111111111111", "positions_angstrom": [[9.863, 9.806, 13.963], [8.024, 1.152, 9.406], [1.876, 5.678, 9.781], [2.651, 1.291, 7.462], [10.19, 10.277, 15.489], [8.722, 0.277, 13.344], [0.671, 4.028, 17.063], [8.625, 1.405, 6.353], [3.99, 7.903, 15.766], [2.862, 2.906, 7.393], [1.826, 6.92, 8.746], [10.411, 3.842, 6.303], [9.807, 3.479, 16.442], [6.499, 3.457, 7.626], [7.624, 4.631, 7.67], [4.256, 3.054, 6.471], [7.015, 5.874, 6.846], [8.949, 10.359, 5.93], [6.356, 9.742, 13.95], [7.37, 8.236, 5.804], [4.834, 1.054, 17.403], [3.783, 0.12, 7.5], [2.19, 4.103, 10.108], [3.461, 9.398, 6.469], [7.186, 0.661, 13.986], [7.291, 8.768, 9.011], [8.755, 1.414, 7.996], [0.07, 6.57, 12.203], [10.219, 2.456, 10.894], [7.604, 3.948, 10.542], [6.961, 9.086, 17.128], [5.152, 4.262, 16.882], [2.096, 7.242, 5.6], [6.136, 8.044, 8.121], [7.091, 1.838, 5.867], [2.909, 1.309, 13.082], [9.135, 4.276, 7.216], [0.604, 6.722, 6.087], [6.324, 7.329, 6.657], [3.176, 3.6, 8.851], [1.005, 0.641, 18.868], [0.788, 3.202, 9.929], [7.139, 2.403, 9.972], [7.843, 4.937, 9.234], [9.776, 2.42, 5.721], [7.629, 8.155, 10.445], [1.676, 8.311, 9.612], [1.421, 3.504, 6.886], [3.222, 7.095, 7.922], [9.386, 1.102, 10.359], [3.409, 7.758, 6.444], [8.639, 8.682, 8.052], [7.175, 5.958, 15.453], [4.869, 7.239, 5.935], [0.72, 10.012, 13.045], [10.0, 7.893, 5.822], [8.78, 8.806, 6.403], [3.969, 8.554, 11.181], [7.026, 10.352, 9.259], [6.513, 4.461, 11.545], [1.662, 0.677, 12.354], [6.323, 4.49, 15.706], [2.896, 3.85, 11.512], [5.224, 0.85, 7.275], [3.758, 9.966, 8.961], [0.543, 1.924, 12.189], [5.694, 4.551, 18.439], [0.204, 5.249, 5.466], [0.657, 6.54, 7.704], [2.962, 9.285, 10.229], [5.748, 2.313, 6.754], [6.63, 1.793, 13.004], [3.531, 0.721, 18.412], [6.033, 0.772, 18.553], [7.87, 2.456, 24.528], [6.322, 7.076, 14.681], [2.673, 6.913, 16.744], [2.062, 2.334, 18.894], [4.465, 7.484, 20.382], [7.472, 6.283, 16.988], [3.623, 5.696, 20.484], [2.62, 5.961, 24.522], [4.922, 4.21, 20.44], [10.312, 2.459, 24.471], [3.711, 9.473, 20.427], [7.872, 5.955, 24.523], [2.613, 9.46, 24.526], [10.265, 7.712, 22.514], [9.016, 7.708, 24.101], [1.048, 9.393, 20.873], [6.43, 9.456, 23.001], [8.894, 9.601, 20.6], [9.017, 0.705, 24.103], [1.003, 2.419, 20.841], [7.543, 4.203, 22.712], [8.524, 5.7, 14.552], [5.886, 7.732, 19.062], [3.764, 0.707, 24.101], [5.016, 0.706, 22.516], [7.545, 0.704, 22.715], [4.952, 0.78, 20.388], [5.016, 7.705, 22.514], [3.764, 7.709, 24.098], [3.766, 4.208, 24.103], [10.093, 7.819, 20.452], [0.378, 5.96, 20.818], [6.068, 2.445, 20.915], [1.18, 5.961, 22.995], [7.189, 6.042, 18.902], [0.688, 3.899, 18.752], [6.43, 5.955, 23.0], [7.544, 7.708, 22.713], [5.016, 4.207, 22.518], [10.267, 0.707, 22.515], [8.438, 7.535, 19.364], [10.313, 5.96, 24.468], [10.044, 4.047, 20.401], [0.459, 8.324, 18.751], [3.68, 2.638, 20.039], [2.294, 7.712, 22.707], [2.295, 0.711, 22.71], [6.265, 9.762, 20.792], [6.429, 2.453, 23.001], [5.707, 8.881, 15.677], [1.177, 9.461, 22.996], [9.144, 10.231, 18.118], [7.346, 9.272, 19.075], [10.308, 9.461, 24.471], [1.18, 2.46, 22.998], [2.619, 2.46, 24.527], [8.512, 4.717, 19.422], [4.877, 2.64, 16.971], [6.209, 5.87, 20.843], [9.636, 7.827, 16.472], [5.055, 9.456, 24.469], [9.017, 4.205, 24.099], [5.061, 2.456, 24.475], [5.062, 5.96, 24.474], [7.865, 9.457, 24.534], [2.295, 4.21, 22.712], [1.693, 9.091, 16.908], [10.106, 0.658, 20.41], [10.266, 4.206, 22.513], [2.228, 9.414, 19.033], [10.325, 9.234, 17.048], [9.036, 2.208, 19.989], [2.019, 10.48, 10.906], [10.375, 6.371, 13.92], [9.993, 8.648, 11.065], [1.164, 5.522, 16.758], [7.55, 1.337, 15.408], [3.882, 5.193, 16.592], [4.776, 0.119, 16.154], [8.151, 2.158, 17.591], [1.281, 7.061, 14.698], [9.056, 3.547, 11.289], [5.97, 7.722, 12.22], [9.429, 8.278, 13.737], [3.133, 7.61, 18.633], [8.588, 3.264, 14.1], [2.384, 3.443, 14.029], [1.914, 2.924, 16.916], [4.952, 2.406, 11.521], [0.296, 4.624, 13.961]]}, "structure_after_r2SCAN": {"cell_angstrom": [10.5, 10.5, 30.0], "elements": "Si Si O O O O Si Si O Si Si Si O O Si O O O O O Si Si Si O Si Si O O Si Si O Si O O O O O Si Si O O O O O O O O O O O Si O Si O O O Si O O O Si O O O O O O O O Si Si O O O O O Hf Hf Hf O O O Hf O O O O O Hf O Hf O Hf O O O O Hf O O Hf O Hf Hf Hf O O Hf Hf O Hf O O O O O Hf O O O O O Hf Hf Hf O Hf O Hf O O O O O O Hf O O O O O Hf O Hf Mo O O Mo Sr O O O O Sr O O Sr O O Sr Sr O Sr O", "tags": "11101110100010000010101010011111000100001110011001001010010111100110010111211111121212222121212112221222111211222212111221212112221111222222112111111111111111111111", "positions_angstrom": [[9.724, 9.636, 13.686], [8.013, 1.15, 9.403], [1.875, 5.689, 9.782], [2.651, 1.291, 7.462], [9.922, 10.09, 15.237], [8.564, 0.06, 13.045], [0.187, 3.728, 16.684], [8.625, 1.405, 6.353], [3.656, 7.532, 15.398], [2.862, 2.906, 7.393], [1.826, 6.92, 8.746], [10.411, 3.842, 6.303], [9.29, 3.206, 16.128], [6.499, 3.457, 7.626], [7.624, 4.631, 7.67], [4.256, 3.054, 6.471], [7.015, 5.874, 6.846], [8.949, 10.359, 5.93], [6.185, 9.412, 13.551], [7.37, 8.236, 5.804], [4.354, 0.693, 16.922], [3.783, 0.12, 7.5], [2.151, 4.104, 10.091], [3.461, 9.398, 6.469], [6.985, 0.334, 13.639], [7.291, 8.768, 9.011], [8.755, 1.414, 7.996], [-0.342, 6.162, 11.916], [10.191, 2.448, 10.863], [7.555, 3.915, 10.506], [6.509, 8.709, 16.708], [4.703, 3.905, 16.386], [2.096, 7.242, 5.6], [6.136, 8.044, 8.121], [7.091, 1.838, 5.867], [2.835, 1.242, 13.066], [9.135, 4.276, 7.216], [0.604, 6.722, 6.087], [6.324, 7.329, 6.657], [3.176, 3.6, 8.851], [0.51, 0.232, 18.372], [0.745, 3.223, 9.897], [7.102, 2.401, 9.909], [7.843, 4.937, 9.234], [9.776, 2.42, 5.721], [7.588, 8.066, 10.395], [1.619, 8.332, 9.545], [1.421, 3.504, 6.886], [3.222, 7.095, 7.922], [9.376, 1.105, 10.324], [3.409, 7.758, 6.444], [8.639, 8.682, 8.052], [6.807, 5.612, 15.055], [4.869, 7.239, 5.935], [0.628, 9.925, 12.874], [10.0, 7.893, 5.822], [8.78, 8.806, 6.403], [3.856, 8.39, 11.086], [7.026, 10.352, 9.259], [6.436, 4.451, 11.475], [1.607, 0.622, 12.3], [5.937, 4.142, 15.269], [2.841, 3.85, 11.493], [5.224, 0.85, 7.275], [3.758, 9.966, 8.961], [0.509, 1.89, 12.143], [5.18, 4.198, 17.957], [0.204, 5.249, 5.466], [0.657, 6.54, 7.704], [2.923, 9.26, 10.188], [5.748, 2.313, 6.754], [6.488, 1.503, 12.666], [3.037, 0.353, 17.908], [5.53, 0.42, 18.092], [7.338, 2.06, 24.067], [5.96, 6.726, 14.285], [2.204, 6.651, 16.25], [1.551, 1.935, 18.439], [3.966, 7.099, 19.919], [7.097, 5.897, 16.592], [3.112, 5.312, 20.034], [2.088, 5.564, 24.061], [4.397, 3.827, 19.982], [9.78, 2.062, 24.01], [3.229, 9.114, 19.972], [7.34, 5.558, 24.062], [2.082, 9.063, 24.065], [9.734, 7.315, 22.054], [8.485, 7.311, 23.64], [0.552, 9.003, 20.409], [5.898, 9.059, 22.54], [8.402, 9.172, 20.199], [8.486, 0.308, 23.642], [0.498, 1.998, 20.371], [7.011, 3.806, 22.251], [8.192, 5.431, 14.178], [5.413, 7.336, 18.63], [3.232, 0.31, 23.64], [4.484, 0.309, 22.056], [7.013, 0.307, 22.254], [4.458, 0.4, 19.921], [4.484, 7.308, 22.053], [3.232, 7.312, 23.637], [3.234, 3.811, 23.642], [9.61, 7.414, 19.996], [-0.123, 5.559, 20.377], [5.553, 2.065, 20.453], [0.648, 5.564, 22.534], [6.708, 5.648, 18.478], [0.231, 3.555, 18.355], [5.898, 5.558, 22.539], [7.012, 7.311, 22.252], [4.484, 3.81, 22.057], [9.735, 0.31, 22.054], [7.959, 7.129, 18.928], [9.781, 5.563, 24.007], [9.543, 3.643, 19.963], [-0.02, 7.931, 18.295], [3.172, 2.254, 19.56], [1.762, 7.315, 22.246], [1.763, 0.314, 22.249], [5.763, 9.385, 20.334], [5.897, 2.056, 22.54], [5.336, 8.57, 15.204], [0.646, 9.064, 22.535], [8.661, 9.882, 17.771], [6.865, 8.873, 18.653], [9.776, 9.064, 24.01], [0.649, 2.063, 22.537], [2.087, 2.063, 24.066], [7.995, 4.283, 18.992], [4.42, 2.279, 16.464], [5.694, 5.464, 20.387], [9.14, 7.591, 15.977], [4.523, 9.059, 24.008], [8.485, 3.808, 23.638], [4.529, 2.059, 24.014], [4.531, 5.563, 24.013], [7.333, 9.06, 24.073], [1.763, 3.813, 22.251], [1.266, 8.676, 16.485], [9.598, 0.233, 19.929], [9.735, 3.809, 22.052], [1.775, 9.032, 18.581], [9.862, 8.916, 16.69], [8.54, 1.804, 19.566], [2.062, 10.506, 10.845], [10.059, 6.042, 13.641], [9.92, 8.367, 10.941], [0.703, 5.209, 16.382], [7.232, 0.977, 15.096], [3.422, 4.777, 15.984], [4.355, -0.233, 15.665], [7.575, 1.917, 17.265], [1.051, 6.723, 14.325], [8.991, 3.501, 11.258], [5.814, 7.202, 11.858], [9.378, 8.097, 13.397], [2.666, 7.238, 18.21], [8.331, 2.929, 13.848], [2.222, 3.366, 14.026], [1.407, 2.6, 16.49], [4.775, 2.309, 11.406], [0.004, 4.329, 13.755]]}, "run_times": ["melt and quench of 2 cells with the learned potential PET-MAD, 64 runs (164 atoms): 2,013 to 4,847 s each on 4 vCPUs (AMD EPYC, Intel Xeon).", "r²SCAN relaxation, 128 runs (164 atoms): 104 to 1,006 s each on 16 vCPUs (AMD EPYC, Intel Xeon).", "HSE06 single point, 4 runs (164 atoms): 482 to 941 s each on 16 vCPUs (AMD EPYC, Intel Xeon)."]}